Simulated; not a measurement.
{"material": "amorphous Ga₀.₉In₀.₁O₁.₅ on 4H-SiC", "family": "amorphous insulators on GaN and silicon carbide", "design": {"channel": "4H-SiC", "host": "Ga", "guest": "In", "share": 0.1, "nitrogen": 0}, "what": "one periodic stack of amorphous Ga₀.₉In₀.₁O₁.₅ and 4H-SiC(0001), with two interfaces", "formula": "Ga41In5C120H24O81Si120", "method": "Quenched from the melt with the learned potential PET-MAD, and partly relaxed in r²SCAN with the channel's inner planes held. The barriers use this stack's line-up, HSE06 edges for the channel, and dielectric-dependent PBE0 edges for the vibrating glass. The channel is two mirrored halves, whose backs are capped with hydrogen and face each other across a gap.", "check_against_measurements": {"summary": "Barriers for holes were compared with 18 photoemission values from three groups, mostly of simple oxides on GaN. A change of insulator within one group's values was 0.63 eV off, against 1.03 eV for predicting no change, but among the metal oxides alone it was hardly better than predicting no change. Barriers for electrons failed the same check (1.6 eV off, no better than no change), and oxynitrides, the interface's own dipole and the other properties are unchecked.", "properties": {"barrier for holes": {"bar": "missed, with an error in a change of 0.63 eV, where 0.5 was allowed and predicting no change gives 1.03", "least_change_taken_as_resolved": "0.65 eV"}}, "failed": {"barrier for electrons": "an error in a change of 1.63 eV, against a bar of 0.50 and 1.60 for predicting no change"}}, "known_limit": "Against 12 measured cases on GaN and SiC, ten of this method's conduction edges were within about 0.8 eV, as often high as low. MgO's was about 3 eV too low, and that of an oxide of Al and Ti 1.5 eV too high. So a change in the barrier for electrons between insulators was no better than predicting none.", "caveats": ["By our own rule, a cell is partly crystallised if its cations' strongest Bragg peak is over half a perfect crystal's. Glassy ones have 0.15 to 0.4 of it, and some lie between.", "The hybrid's gaps of these glasses can miss those of real films by about 2 eV either way. Silica's is 9.9 eV against a measured 8.9 (Afanas'ev and Stesmans, 2000), and MgO's barriers on GaN are 2.3 eV for holes and 0.1 for electrons, against a measured 1.2 and 2.8 (Supardan and colleagues, 2019)."], "quench_ps": 15.0, "partly_crystallised": false, "strongest_bragg_peak_of_the_cations": 0.268, "barriers_ev": {"electrons": -1.04, "holes": 2.228}, "r2scan_gap_at_one_k_point_ev": 1.678, "largest_force_left_ev_angstrom": 0.102, "structure_from_learned_potential": {"lattice_angstrom": [[9.228, 5.328, 0.0], [-9.228, 5.328, 0.0], [0.0, 0.0, 44.74]], "sites_fractional": [["Si", 0.0013, 0.5051, 0.613], ["Si", 0.1692, 0.8371, 0.6119], ["Si", 0.0003, 0.0053, 0.612], ["Si", 0.1665, 0.3389, 0.6132], ["Si", 0.3351, 0.6709, 0.6131], ["Si", 0.3362, 0.1687, 0.6131], ["Si", 0.5036, 0.502, 0.6135], ["Si", 0.6661, 0.8333, 0.6121], ["Si", 0.5042, 0.006, 0.612], ["Si", 0.6669, 0.3358, 0.6126], ["Si", 0.8342, 0.6697, 0.6112], ["Si", 0.8334, 0.1706, 0.6126], ["C", 0.1684, 0.6694, 0.5985], ["C", 0.3357, 0.0021, 0.5981], ["C", 0.1687, 0.1715, 0.5994], ["C", 0.3359, 0.5033, 0.5995], ["C", 0.5014, 0.8366, 0.5989], ["C", 0.5008, 0.3356, 0.5985], ["C", 0.6674, 0.6686, 0.598], ["C", 0.8319, 0.002, 0.5984], ["C", 0.6689, 0.1706, 0.5982], ["C", 0.8347, 0.503, 0.5985], ["C", 0.0017, 0.8375, 0.5984], ["C", 0.0, 0.3373, 0.5987], ["Si", 0.167, 0.6669, 0.5564], ["Si", 0.3338, 0.0004, 0.5562], ["Si", 0.1672, 0.1678, 0.5567], ["Si", 0.3337, 0.5002, 0.5568], ["Si", 0.5002, 0.8338, 0.5564], ["Si", 0.4999, 0.3337, 0.5565], ["Si", 0.6666, 0.6667, 0.5561], ["Si", 0.8328, 0.0002, 0.5563], ["Si", 0.667, 0.1674, 0.5562], ["Si", 0.8335, 0.5003, 0.5563], ["Si", 0.0003, 0.8341, 0.5562], ["Si", 0.9998, 0.334, 0.5565], ["C", 0.1667, 0.5, 0.5423], ["C", 0.3333, 0.8333, 0.5423], ["C", 0.1667, 1.0, 0.5423], ["C", 0.3333, 0.3333, 0.5423], ["C", 0.5, 0.6667, 0.5423], ["C", 0.5, 0.1667, 0.5423], ["C", 0.6667, 0.5, 0.5423], ["C", 0.8333, 0.8333, 0.5423], ["C", 0.6667, 1.0, 0.5423], ["C", 0.8333, 0.3333, 0.5423], ["C", 0.0, 0.6667, 0.5423], ["C", 0.0, 0.1667, 0.5423], ["Si", 0.1667, 0.5, 0.5], ["Si", 0.3333, 0.8333, 0.5], ["Si", 0.1667, 1.0, 0.5], ["Si", 0.3333, 0.3333, 0.5], ["Si", 0.5, 0.6667, 0.5], ["Si", 0.5, 0.1667, 0.5], ["Si", 0.6667, 0.5, 0.5], ["Si", 0.8333, 0.8333, 0.5], ["Si", 0.6667, 1.0, 0.5], ["Si", 0.8333, 0.3333, 0.5], ["Si", 0.0, 0.6667, 0.5], ["Si", 0.0, 0.1667, 0.5], ["C", 0.1667, 0.6667, 0.4859], ["C", 0.3333, 0.0, 0.4859], ["C", 0.1667, 0.1667, 0.4859], ["C", 0.3333, 0.5, 0.4859], ["C", 0.5, 0.8333, 0.4859], ["C", 0.5, 0.3333, 0.4859], ["C", 0.6667, 0.6667, 0.4859], ["C", 0.8333, 0.0, 0.4859], ["C", 0.6667, 0.1667, 0.4859], ["C", 0.8333, 0.5, 0.4859], ["C", 0.0, 0.8333, 0.4859], ["C", 0.0, 0.3333, 0.4859], ["Si", 0.1667, 0.6667, 0.4437], ["Si", 0.3333, 0.0, 0.4437], ["Si", 0.1667, 0.1667, 0.4437], ["Si", 0.3333, 0.5, 0.4437], ["Si", 0.5, 0.8333, 0.4437], ["Si", 0.5, 0.3333, 0.4437], ["Si", 0.6667, 0.6667, 0.4437], ["Si", 0.8333, 0.0, 0.4437], ["Si", 0.6667, 0.1667, 0.4437], ["Si", 0.8333, 0.5, 0.4437], ["Si", 0.0, 0.8333, 0.4437], ["Si", 0.0, 0.3333, 0.4437], ["C", 1.0, 0.5, 0.4297], ["C", 0.1667, 0.8333, 0.4297], ["C", 0.0, 0.0, 0.4297], ["C", 0.1667, 0.3333, 0.4297], ["C", 0.3333, 0.6667, 0.4297], ["C", 0.3333, 0.1667, 0.4297], ["C", 0.5, 0.5, 0.4297], ["C", 0.6667, 0.8333, 0.4297], ["C", 0.5, 1.0, 0.4297], ["C", 0.6667, 0.3333, 0.4297], ["C", 0.8333, 0.6667, 0.4297], ["C", 0.8333, 0.1667, 0.4297], ["Si", 1.0, 0.5, 0.3874], ["Si", 0.1667, 0.8333, 0.3874], ["Si", 0.0, 0.0, 0.3874], ["Si", 0.1667, 0.3333, 0.3874], ["Si", 0.3333, 0.6667, 0.3874], ["Si", 0.3333, 0.1667, 0.3874], ["Si", 0.5, 0.5, 0.3874], ["Si", 0.6667, 0.8333, 0.3874], ["Si", 0.5, 1.0, 0.3874], ["Si", 0.6667, 0.3333, 0.3874], ["Si", 0.8333, 0.6667, 0.3874], ["Si", 0.8333, 0.1667, 0.3874], ["C", 0.1667, 0.6667, 0.3733], ["C", 0.3333, 0.0, 0.3733], ["C", 0.1667, 0.1667, 0.3733], ["C", 0.3333, 0.5, 0.3733], ["C", 0.5, 0.8333, 0.3733], ["C", 0.5, 0.3333, 0.3733], ["C", 0.6667, 0.6667, 0.3733], ["C", 0.8333, 0.0, 0.3733], ["C", 0.6667, 0.1667, 0.3733], ["C", 0.8333, 0.5, 0.3733], ["C", 0.0, 0.8333, 0.3733], ["C", 0.0, 0.3333, 0.3733], ["H", 0.1667, 0.6667, 0.3494], ["H", 0.3333, 0.0, 0.3494], ["H", 0.1667, 0.1667, 0.3494], ["H", 0.3333, 0.5, 0.3494], ["H", 0.5, 0.8333, 0.3494], ["H", 0.5, 0.3333, 0.3494], ["H", 0.6667, 0.6667, 0.3494], ["H", 0.8333, 0.0, 0.3494], ["H", 0.6667, 0.1667, 0.3494], ["H", 0.8333, 0.5, 0.3494], ["H", 0.0, 0.8333, 0.3494], ["H", 0.0, 0.3333, 0.3494], ["Si", 0.0016, 0.5017, 0.9987], ["Si", 0.1686, 0.8377, 1.0], ["Si", 0.9994, 0.0009, 0.0003], ["Si", 0.1639, 0.3341, 0.0], ["Si", 0.3338, 0.6703, 0.0006], ["Si", 0.3316, 0.1672, 0.9998], ["Si", 0.4989, 0.5027, 0.9999], ["Si", 0.6663, 0.8339, 0.0003], ["Si", 0.5016, 0.0039, 0.9997], ["Si", 0.6683, 0.3382, 0.9983], ["Si", 0.8321, 0.6691, 0.9988], ["Si", 0.8344, 0.1672, 0.9994], ["C", 0.1675, 0.6698, 0.0137], ["C", 0.3353, 0.0029, 0.0142], ["C", 0.1654, 0.1681, 0.0141], ["C", 0.3312, 0.5015, 0.0139], ["C", 0.5007, 0.8361, 0.014], ["C", 0.4994, 0.3353, 0.0131], ["C", 0.6652, 0.6676, 0.0142], ["C", 0.8326, 0.0002, 0.014], ["C", 0.6685, 0.1698, 0.0129], ["C", 0.8349, 0.5032, 0.013], ["C", 0.0008, 0.8352, 0.0137], ["C", 0.9985, 0.3335, 0.0139], ["Si", 0.1666, 0.6672, 0.056], ["Si", 0.3339, 0.0005, 0.0562], ["Si", 0.1662, 0.1669, 0.0562], ["Si", 0.3328, 0.5002, 0.0562], ["Si", 0.5001, 0.8338, 0.0563], ["Si", 0.5002, 0.3338, 0.0557], ["Si", 0.6665, 0.6666, 0.0562], ["Si", 0.8332, 1.0, 0.0562], ["Si", 0.6671, 0.1675, 0.0557], ["Si", 0.8336, 0.5006, 0.0555], ["Si", 0.0, 0.8334, 0.056], ["Si", 0.9994, 0.3332, 0.0561], ["C", 0.1667, 0.5, 0.0702], ["C", 0.3333, 0.8333, 0.0702], ["C", 0.1667, 1.0, 0.0702], ["C", 0.3333, 0.3333, 0.0702], ["C", 0.5, 0.6667, 0.0702], ["C", 0.5, 0.1667, 0.0702], ["C", 0.6667, 0.5, 0.0702], ["C", 0.8333, 0.8333, 0.0702], ["C", 0.6667, 1.0, 0.0702], ["C", 0.8333, 0.3333, 0.0702], ["C", 0.0, 0.6667, 0.0702], ["C", 0.0, 0.1667, 0.0702], ["Si", 0.1667, 0.5, 0.1126], ["Si", 0.3333, 0.8333, 0.1126], ["Si", 0.1667, 1.0, 0.1126], ["Si", 0.3333, 0.3333, 0.1126], ["Si", 0.5, 0.6667, 0.1126], ["Si", 0.5, 0.1667, 0.1126], ["Si", 0.6667, 0.5, 0.1126], ["Si", 0.8333, 0.8333, 0.1126], ["Si", 0.6667, 1.0, 0.1126], ["Si", 0.8333, 0.3333, 0.1126], ["Si", 0.0, 0.6667, 0.1126], ["Si", 0.0, 0.1667, 0.1126], ["C", 0.1667, 0.6667, 0.1267], ["C", 0.3333, 0.0, 0.1267], ["C", 0.1667, 0.1667, 0.1267], ["C", 0.3333, 0.5, 0.1267], ["C", 0.5, 0.8333, 0.1267], ["C", 0.5, 0.3333, 0.1267], ["C", 0.6667, 0.6667, 0.1267], ["C", 0.8333, 0.0, 0.1267], ["C", 0.6667, 0.1667, 0.1267], ["C", 0.8333, 0.5, 0.1267], ["C", 0.0, 0.8333, 0.1267], ["C", 0.0, 0.3333, 0.1267], ["Si", 0.1667, 0.6667, 0.1688], ["Si", 0.3333, 0.0, 0.1688], ["Si", 0.1667, 0.1667, 0.1688], ["Si", 0.3333, 0.5, 0.1688], ["Si", 0.5, 0.8333, 0.1688], ["Si", 0.5, 0.3333, 0.1688], ["Si", 0.6667, 0.6667, 0.1688], ["Si", 0.8333, 0.0, 0.1688], ["Si", 0.6667, 0.1667, 0.1688], ["Si", 0.8333, 0.5, 0.1688], ["Si", 0.0, 0.8333, 0.1688], ["Si", 0.0, 0.3333, 0.1688], ["C", 1.0, 0.5, 0.1828], ["C", 0.1667, 0.8333, 0.1828], ["C", 0.0, 0.0, 0.1828], ["C", 0.1667, 0.3333, 0.1828], ["C", 0.3333, 0.6667, 0.1828], ["C", 0.3333, 0.1667, 0.1828], ["C", 0.5, 0.5, 0.1828], ["C", 0.6667, 0.8333, 0.1828], ["C", 0.5, 1.0, 0.1828], ["C", 0.6667, 0.3333, 0.1828], ["C", 0.8333, 0.6667, 0.1828], ["C", 0.8333, 0.1667, 0.1828], ["Si", 1.0, 0.5, 0.2251], ["Si", 0.1667, 0.8333, 0.2251], ["Si", 0.0, 0.0, 0.2251], ["Si", 0.1667, 0.3333, 0.2251], ["Si", 0.3333, 0.6667, 0.2251], ["Si", 0.3333, 0.1667, 0.2251], ["Si", 0.5, 0.5, 0.2251], ["Si", 0.6667, 0.8333, 0.2251], ["Si", 0.5, 1.0, 0.2251], ["Si", 0.6667, 0.3333, 0.2251], ["Si", 0.8333, 0.6667, 0.2251], ["Si", 0.8333, 0.1667, 0.2251], ["C", 0.1667, 0.6667, 0.2392], ["C", 0.3333, 0.0, 0.2392], ["C", 0.1667, 0.1667, 0.2392], ["C", 0.3333, 0.5, 0.2392], ["C", 0.5, 0.8333, 0.2392], ["C", 0.5, 0.3333, 0.2392], ["C", 0.6667, 0.6667, 0.2392], ["C", 0.8333, 0.0, 0.2392], ["C", 0.6667, 0.1667, 0.2392], ["C", 0.8333, 0.5, 0.2392], ["C", 0.0, 0.8333, 0.2392], ["C", 0.0, 0.3333, 0.2392], ["H", 0.1667, 0.6667, 0.2631], ["H", 0.3333, 0.0, 0.2631], ["H", 0.1667, 0.1667, 0.2631], ["H", 0.3333, 0.5, 0.2631], ["H", 0.5, 0.8333, 0.2631], ["H", 0.5, 0.3333, 0.2631], ["H", 0.6667, 0.6667, 0.2631], ["H", 0.8333, 0.0, 0.2631], ["H", 0.6667, 0.1667, 0.2631], ["H", 0.8333, 0.5, 0.2631], ["H", 0.0, 0.8333, 0.2631], ["H", 0.0, 0.3333, 0.2631], ["Ga", 0.4946, 0.6736, 0.9392], ["Ga", 0.5936, 0.6521, 0.8747], ["O", 0.2299, 0.3303, 0.7436], ["O", 0.5122, 0.411, 0.7081], ["O", 0.8386, 0.006, 0.9158], ["O", 0.4758, 0.03, 0.8631], ["O", 0.3568, 0.3116, 0.8022], ["O", 0.4502, 0.0652, 0.765], ["O", 0.1583, 0.1604, 0.9171], ["O", 0.0392, 0.7472, 0.8639], ["Ga", 0.6546, 0.5779, 0.7303], ["Ga", 0.1533, 0.9986, 0.9371], ["O", 0.5989, 0.2714, 0.8243], ["Ga", 0.1572, 0.5102, 0.9375], ["O", 0.3326, 0.1789, 0.8519], ["O", 0.5193, 0.5737, 0.7593], ["Ga", 0.6736, 0.0428, 0.9356], ["O", 0.0153, 0.5011, 0.963], ["O", 0.6685, 0.3359, 0.6487], ["O", 0.8575, 0.4925, 0.9025], ["O", 0.7086, 0.3757, 0.7631], ["Ga", 0.8436, 0.9821, 0.8743], ["O", 0.469, 0.4678, 0.8631], ["O", 0.9897, 0.4868, 0.7439], ["O", 0.8352, 0.0215, 0.6911], ["O", 0.3372, 0.5461, 0.6964], ["O", 0.3216, 0.7696, 0.7508], ["Ga", 0.3428, 0.4315, 0.7759], ["O", 0.9455, 0.2237, 0.7755], ["O", 0.6615, 0.821, 0.6494], ["O", 0.7875, 0.5211, 0.7008], ["Ga", 0.4701, 0.9538, 0.7321], ["O", 0.1299, 0.6612, 0.6965], ["O", 0.1778, 0.1812, 0.6938], ["O", 0.5041, 0.2955, 0.9073], ["O", 0.7729, 0.7839, 0.862], ["O", 0.712, 0.1944, 0.9094], ["Ga", 0.6861, 0.3432, 0.923], ["O", 0.9864, 0.0103, 0.6483], ["O", 0.8361, 0.6757, 0.6483], ["In", 0.1285, 0.9952, 0.7178], ["Ga", 0.927, 0.3783, 0.8851], ["O", 0.9857, 0.8386, 0.9168], ["O", 0.6732, 0.7331, 0.7042], ["O", 0.1065, 0.8397, 0.7525], ["O", 0.2024, 0.4922, 0.783], ["Ga", 0.0058, 0.1773, 0.9354], ["O", 0.0398, 0.3459, 0.9115], ["O", 0.6893, 0.1969, 0.7097], ["Ga", 0.7987, 0.3806, 0.7254], ["O", 0.5193, 0.5075, 0.65], ["O", 0.293, 0.9822, 0.9129], ["O", 0.5103, 0.0169, 0.6491], ["Ga", 0.3291, 0.6927, 0.7882], ["O", 0.2434, 0.7743, 0.8122], ["O", 0.6437, 0.6891, 0.9148], ["In", 0.006, 0.3536, 0.8154], ["O", 0.4889, 0.5108, 0.9631], ["Ga", 0.8361, 0.8466, 0.6706], ["Ga", 0.6607, 0.143, 0.8444], ["Ga", 0.7796, 0.0396, 0.7821], ["O", 0.1576, 0.3338, 0.9629], ["O", 0.3284, 0.5134, 0.9173], ["Ga", 0.0654, 0.3553, 0.745], ["O", 0.5048, 0.8677, 0.9182], ["O", 0.688, 0.9874, 0.8598], ["O", 0.3168, 0.1596, 0.9635], ["Ga", 0.0739, 0.6518, 0.8337], ["In", 0.3571, 0.3336, 0.9335], ["O", 0.151, 0.346, 0.6497], ["Ga", 0.3296, 0.8554, 0.9371], ["In", 0.2584, 0.9487, 0.7884], ["O", 0.4458, 0.6976, 0.8678], ["O", 0.006, 0.022, 0.8519], ["In", 0.2704, 0.4829, 0.8698], ["O", 0.5353, 0.8964, 0.6971], ["O", 0.8332, 0.1733, 0.6494], ["Ga", 0.4934, 0.716, 0.679], ["Ga", 0.6047, 0.2113, 0.7855], ["O", 0.8376, 0.1552, 0.9622], ["O", 0.6659, 0.3438, 0.9626], ["Ga", 0.1277, 0.6848, 0.7369], ["Ga", 0.6232, 0.4416, 0.6732], ["Ga", 0.4958, 0.3674, 0.8321], ["O", 0.9958, 0.0008, 0.9631], ["O", 0.151, 0.3151, 0.839], ["Ga", 0.1798, 0.1629, 0.8295], ["O", 0.8025, 0.6649, 0.7592], ["O", 0.1733, 0.8425, 0.6487], ["Ga", 0.947, 0.8628, 0.7755], ["O", 0.3304, 0.9917, 0.7077], ["O", 0.0963, 0.5209, 0.8589], ["Ga", 0.1605, 0.5148, 0.6767], ["O", 0.3366, 0.6724, 0.6498], ["O", 0.1256, 0.0305, 0.7971], ["O", 0.663, 0.8325, 0.963], ["O", 0.8531, 0.2711, 0.8516], ["Ga", 0.3189, 0.3667, 0.7062], ["O", 0.6557, 0.5473, 0.8131], ["O", 0.0371, 0.3406, 0.7016], ["O", 0.0108, 0.524, 0.6498], ["Ga", 0.9886, 0.6744, 0.6739], ["Ga", 0.3937, 0.1227, 0.8847], ["Ga", 0.8056, 0.5452, 0.791], ["Ga", 0.5047, 0.8827, 0.8764], ["Ga", 0.6266, 0.6869, 0.7934], ["O", 0.4781, 0.7032, 0.8077], ["Ga", 0.0152, 0.6895, 0.9048], ["O", 0.9425, 0.5075, 0.8081], ["O", 0.5044, 0.0014, 0.9627], ["O", 0.1797, 0.6813, 0.9166], ["Ga", 0.6841, 0.0793, 0.6787], ["Ga", 0.34, 0.0003, 0.6672], ["O", 0.7894, 0.8778, 0.7944], ["Ga", 0.0157, 0.1849, 0.6755], ["O", 0.9543, 0.7502, 0.8083], ["O", 0.6518, 0.9587, 0.75], ["O", 0.941, 0.9718, 0.7431], ["O", 0.6813, 0.1066, 0.8038], ["Ga", 0.8185, 0.8137, 0.9374], ["O", 0.8245, 0.6788, 0.9631], ["O", 0.9735, 0.8244, 0.6928], ["O", 0.3444, 0.1579, 0.6491], ["Ga", 0.9444, 0.8286, 0.844], ["O", 0.1828, 0.8555, 0.9633], ["O", 0.339, 0.6775, 0.963], ["Ga", 0.7609, 0.9143, 0.7255]]}, "structure_after_r2scan": {"lattice_angstrom": [[9.228, 5.328, 0.0], [-9.228, 5.328, 0.0], [0.0, 0.0, 44.74]], "sites_fractional": [["Si", 0.0005, 0.5017, 0.6125], ["Si", 0.169, 0.8349, 0.6112], ["Si", 0.9983, 0.0007, 0.612], ["Si", 0.1648, 0.3346, 0.6134], ["Si", 0.3337, 0.6666, 0.6132], ["Si", 0.3358, 0.1662, 0.6134], ["Si", 0.5027, 0.4993, 0.6136], ["Si", 0.6649, 0.8296, 0.6122], ["Si", 0.5036, 0.0025, 0.6122], ["Si", 0.6663, 0.3329, 0.6128], ["Si", 0.8337, 0.6663, 0.6111], ["Si", 0.832, 0.1662, 0.6129], ["C", 0.1679, 0.6671, 0.5984], ["C", 0.3357, 0.0004, 0.5983], ["C", 0.1676, 0.1679, 0.5998], ["C", 0.3345, 0.4998, 0.5997], ["C", 0.5003, 0.8334, 0.5992], ["C", 0.5, 0.3332, 0.5987], ["C", 0.6668, 0.6655, 0.5982], ["C", 0.8309, 0.9989, 0.5984], ["C", 0.668, 0.1677, 0.5986], ["C", 0.8337, 0.4997, 0.5985], ["C", 0.0013, 0.8346, 0.5983], ["C", 0.9987, 0.3335, 0.5989], ["Si", 0.1671, 0.6665, 0.5563], ["Si", 0.3339, 0.0001, 0.5562], ["Si", 0.1671, 0.1672, 0.5568], ["Si", 0.3335, 0.4995, 0.5569], ["Si", 0.4999, 0.8333, 0.5565], ["Si", 0.4998, 0.3334, 0.5566], ["Si", 0.6665, 0.6662, 0.5561], ["Si", 0.8325, 0.9996, 0.5563], ["Si", 0.667, 0.1669, 0.5563], ["Si", 0.8333, 0.4996, 0.5563], ["Si", 0.0002, 0.8337, 0.5561], ["Si", 0.9995, 0.3333, 0.5565], ["C", 0.1667, 0.5, 0.5423], ["C", 0.3333, 0.8333, 0.5423], ["C", 0.1667, 1.0, 0.5423], ["C", 0.3333, 0.3333, 0.5423], ["C", 0.5, 0.6667, 0.5423], ["C", 0.5, 0.1667, 0.5423], ["C", 0.6667, 0.5, 0.5423], ["C", 0.8333, 0.8333, 0.5423], ["C", 0.6667, 1.0, 0.5423], ["C", 0.8333, 0.3333, 0.5423], ["C", 0.0, 0.6667, 0.5423], ["C", 0.0, 0.1667, 0.5423], ["Si", 0.1667, 0.5, 0.5], ["Si", 0.3333, 0.8333, 0.5], ["Si", 0.1667, 1.0, 0.5], ["Si", 0.3333, 0.3333, 0.5], ["Si", 0.5, 0.6667, 0.5], ["Si", 0.5, 0.1667, 0.5], ["Si", 0.6667, 0.5, 0.5], ["Si", 0.8333, 0.8333, 0.5], ["Si", 0.6667, 1.0, 0.5], ["Si", 0.8333, 0.3333, 0.5], ["Si", 0.0, 0.6667, 0.5], ["Si", 0.0, 0.1667, 0.5], ["C", 0.1667, 0.6667, 0.4859], ["C", 0.3333, 0.0, 0.4859], ["C", 0.1667, 0.1667, 0.4859], ["C", 0.3333, 0.5, 0.4859], ["C", 0.5, 0.8333, 0.4859], ["C", 0.5, 0.3333, 0.4859], ["C", 0.6667, 0.6667, 0.4859], ["C", 0.8333, 0.0, 0.4859], ["C", 0.6667, 0.1667, 0.4859], ["C", 0.8333, 0.5, 0.4859], ["C", 0.0, 0.8333, 0.4859], ["C", 0.0, 0.3333, 0.4859], ["Si", 0.1667, 0.6667, 0.4437], ["Si", 0.3333, 0.0, 0.4437], ["Si", 0.1667, 0.1667, 0.4437], ["Si", 0.3333, 0.5, 0.4437], ["Si", 0.5, 0.8333, 0.4437], ["Si", 0.5, 0.3333, 0.4437], ["Si", 0.6667, 0.6667, 0.4437], ["Si", 0.8333, 0.0, 0.4437], ["Si", 0.6667, 0.1667, 0.4437], ["Si", 0.8333, 0.5, 0.4437], ["Si", 0.0, 0.8333, 0.4437], ["Si", 0.0, 0.3333, 0.4437], ["C", 1.0, 0.5, 0.4297], ["C", 0.1667, 0.8333, 0.4297], ["C", 0.0, 0.0, 0.4297], ["C", 0.1667, 0.3333, 0.4297], ["C", 0.3333, 0.6667, 0.4297], ["C", 0.3333, 0.1667, 0.4297], ["C", 0.5, 0.5, 0.4297], ["C", 0.6667, 0.8333, 0.4297], ["C", 0.5, 1.0, 0.4297], ["C", 0.6667, 0.3333, 0.4297], ["C", 0.8333, 0.6667, 0.4297], ["C", 0.8333, 0.1667, 0.4297], ["Si", 1.0, 0.5, 0.3874], ["Si", 0.1667, 0.8333, 0.3874], ["Si", 0.0, 0.0, 0.3874], ["Si", 0.1667, 0.3333, 0.3874], ["Si", 0.3333, 0.6667, 0.3874], ["Si", 0.3333, 0.1667, 0.3874], ["Si", 0.5, 0.5, 0.3874], ["Si", 0.6667, 0.8333, 0.3874], ["Si", 0.5, 1.0, 0.3874], ["Si", 0.6667, 0.3333, 0.3874], ["Si", 0.8333, 0.6667, 0.3874], ["Si", 0.8333, 0.1667, 0.3874], ["C", 0.1667, 0.6667, 0.3733], ["C", 0.3333, 0.0, 0.3733], ["C", 0.1667, 0.1667, 0.3733], ["C", 0.3333, 0.5, 0.3733], ["C", 0.5, 0.8333, 0.3733], ["C", 0.5, 0.3333, 0.3733], ["C", 0.6667, 0.6667, 0.3733], ["C", 0.8333, 0.0, 0.3733], ["C", 0.6667, 0.1667, 0.3733], ["C", 0.8333, 0.5, 0.3733], ["C", 0.0, 0.8333, 0.3733], ["C", 0.0, 0.3333, 0.3733], ["H", 0.1667, 0.6667, 0.3494], ["H", 0.3333, 0.0, 0.3494], ["H", 0.1667, 0.1667, 0.3494], ["H", 0.3333, 0.5, 0.3494], ["H", 0.5, 0.8333, 0.3494], ["H", 0.5, 0.3333, 0.3494], ["H", 0.6667, 0.6667, 0.3494], ["H", 0.8333, 0.0, 0.3494], ["H", 0.6667, 0.1667, 0.3494], ["H", 0.8333, 0.5, 0.3494], ["H", 0.0, 0.8333, 0.3494], ["H", 0.0, 0.3333, 0.3494], ["Si", 0.0003, 0.4986, 0.9989], ["Si", 0.1674, 0.8343, 0.0004], ["Si", 0.9987, 0.9981, 0.0006], ["Si", 0.1631, 0.3311, 0.0004], ["Si", 0.3326, 0.6673, 0.001], ["Si", 0.3308, 0.164, 0.0001], ["Si", 0.4979, 0.4995, 0.0002], ["Si", 0.6654, 0.8313, 0.0006], ["Si", 0.5008, 0.0011, 0.9997], ["Si", 0.6671, 0.3352, 0.9987], ["Si", 0.831, 0.6662, 0.9991], ["Si", 0.8337, 0.1644, 0.9996], ["C", 0.1662, 0.6668, 0.0138], ["C", 0.3345, 0.0001, 0.0142], ["C", 0.1649, 0.1657, 0.0142], ["C", 0.3306, 0.4991, 0.0139], ["C", 0.4999, 0.8336, 0.014], ["C", 0.4986, 0.3327, 0.0133], ["C", 0.6644, 0.6653, 0.0142], ["C", 0.8321, 0.9979, 0.014], ["C", 0.6677, 0.1674, 0.0129], ["C", 0.834, 0.5006, 0.013], ["C", 0.9997, 0.8325, 0.0138], ["C", 0.9977, 0.3312, 0.014], ["Si", 0.1663, 0.6666, 0.0561], ["Si", 0.3339, 0.0001, 0.0562], ["Si", 0.1661, 0.1664, 0.0563], ["Si", 0.3326, 0.4997, 0.0563], ["Si", 0.4999, 0.8333, 0.0563], ["Si", 0.4999, 0.3333, 0.0558], ["Si", 0.6662, 0.6662, 0.0562], ["Si", 0.8331, 0.9995, 0.0563], ["Si", 0.667, 0.167, 0.0557], ["Si", 0.8336, 0.5001, 0.0555], ["Si", 0.9999, 0.833, 0.0561], ["Si", 0.9991, 0.3326, 0.0561], ["C", 0.1667, 0.5, 0.0702], ["C", 0.3333, 0.8333, 0.0702], ["C", 0.1667, 1.0, 0.0702], ["C", 0.3333, 0.3333, 0.0702], ["C", 0.5, 0.6667, 0.0702], ["C", 0.5, 0.1667, 0.0702], ["C", 0.6667, 0.5, 0.0702], ["C", 0.8333, 0.8333, 0.0702], ["C", 0.6667, 1.0, 0.0702], ["C", 0.8333, 0.3333, 0.0702], ["C", 0.0, 0.6667, 0.0702], ["C", 0.0, 0.1667, 0.0702], ["Si", 0.1667, 0.5, 0.1126], ["Si", 0.3333, 0.8333, 0.1126], ["Si", 0.1667, 1.0, 0.1126], ["Si", 0.3333, 0.3333, 0.1126], ["Si", 0.5, 0.6667, 0.1126], ["Si", 0.5, 0.1667, 0.1126], ["Si", 0.6667, 0.5, 0.1126], ["Si", 0.8333, 0.8333, 0.1126], ["Si", 0.6667, 1.0, 0.1126], ["Si", 0.8333, 0.3333, 0.1126], ["Si", 0.0, 0.6667, 0.1126], ["Si", 0.0, 0.1667, 0.1126], ["C", 0.1667, 0.6667, 0.1267], ["C", 0.3333, 0.0, 0.1267], ["C", 0.1667, 0.1667, 0.1267], ["C", 0.3333, 0.5, 0.1267], ["C", 0.5, 0.8333, 0.1267], ["C", 0.5, 0.3333, 0.1267], ["C", 0.6667, 0.6667, 0.1267], ["C", 0.8333, 0.0, 0.1267], ["C", 0.6667, 0.1667, 0.1267], ["C", 0.8333, 0.5, 0.1267], ["C", 0.0, 0.8333, 0.1267], ["C", 0.0, 0.3333, 0.1267], ["Si", 0.1667, 0.6667, 0.1688], ["Si", 0.3333, 0.0, 0.1688], ["Si", 0.1667, 0.1667, 0.1688], ["Si", 0.3333, 0.5, 0.1688], ["Si", 0.5, 0.8333, 0.1688], ["Si", 0.5, 0.3333, 0.1688], ["Si", 0.6667, 0.6667, 0.1688], ["Si", 0.8333, 0.0, 0.1688], ["Si", 0.6667, 0.1667, 0.1688], ["Si", 0.8333, 0.5, 0.1688], ["Si", 0.0, 0.8333, 0.1688], ["Si", 0.0, 0.3333, 0.1688], ["C", 1.0, 0.5, 0.1828], ["C", 0.1667, 0.8333, 0.1828], ["C", 0.0, 0.0, 0.1828], ["C", 0.1667, 0.3333, 0.1828], ["C", 0.3333, 0.6667, 0.1828], ["C", 0.3333, 0.1667, 0.1828], ["C", 0.5, 0.5, 0.1828], ["C", 0.6667, 0.8333, 0.1828], ["C", 0.5, 1.0, 0.1828], ["C", 0.6667, 0.3333, 0.1828], ["C", 0.8333, 0.6667, 0.1828], ["C", 0.8333, 0.1667, 0.1828], ["Si", 1.0, 0.5, 0.2251], ["Si", 0.1667, 0.8333, 0.2251], ["Si", 0.0, 0.0, 0.2251], ["Si", 0.1667, 0.3333, 0.2251], ["Si", 0.3333, 0.6667, 0.2251], ["Si", 0.3333, 0.1667, 0.2251], ["Si", 0.5, 0.5, 0.2251], ["Si", 0.6667, 0.8333, 0.2251], ["Si", 0.5, 1.0, 0.2251], ["Si", 0.6667, 0.3333, 0.2251], ["Si", 0.8333, 0.6667, 0.2251], ["Si", 0.8333, 0.1667, 0.2251], ["C", 0.1667, 0.6667, 0.2392], ["C", 0.3333, 0.0, 0.2392], ["C", 0.1667, 0.1667, 0.2392], ["C", 0.3333, 0.5, 0.2392], ["C", 0.5, 0.8333, 0.2392], ["C", 0.5, 0.3333, 0.2392], ["C", 0.6667, 0.6667, 0.2392], ["C", 0.8333, 0.0, 0.2392], ["C", 0.6667, 0.1667, 0.2392], ["C", 0.8333, 0.5, 0.2392], ["C", 0.0, 0.8333, 0.2392], ["C", 0.0, 0.3333, 0.2392], ["H", 0.1667, 0.6667, 0.2631], ["H", 0.3333, 0.0, 0.2631], ["H", 0.1667, 0.1667, 0.2631], ["H", 0.3333, 0.5, 0.2631], ["H", 0.5, 0.8333, 0.2631], ["H", 0.5, 0.3333, 0.2631], ["H", 0.6667, 0.6667, 0.2631], ["H", 0.8333, 0.0, 0.2631], ["H", 0.6667, 0.1667, 0.2631], ["H", 0.8333, 0.5, 0.2631], ["H", 0.0, 0.8333, 0.2631], ["H", 0.0, 0.3333, 0.2631], ["Ga", 0.491, 0.665, 0.9398], ["Ga", 0.5836, 0.634, 0.875], ["O", 0.2137, 0.3058, 0.7441], ["O", 0.4871, 0.3836, 0.7077], ["O", 0.8351, 0.9938, 0.9161], ["O", 0.4695, 0.0138, 0.8643], ["O", 0.3447, 0.2896, 0.8026], ["O", 0.4398, 0.0424, 0.7652], ["O", 0.1565, 0.1504, 0.9174], ["O", 0.0316, 0.728, 0.8644], ["Ga", 0.6414, 0.553, 0.7299], ["Ga", 0.1499, 0.9876, 0.9376], ["O", 0.5866, 0.2492, 0.8248], ["Ga", 0.1529, 0.4989, 0.938], ["O", 0.3236, 0.1607, 0.8526], ["O", 0.5057, 0.5451, 0.7588], ["Ga", 0.6719, 0.0295, 0.9365], ["O", 0.0127, 0.4951, 0.9631], ["O", 0.666, 0.3305, 0.6491], ["O", 0.8515, 0.4786, 0.9032], ["O", 0.6991, 0.3532, 0.7643], ["Ga", 0.8363, 0.9628, 0.8748], ["O", 0.4587, 0.4488, 0.8638], ["O", 0.9767, 0.4676, 0.7436], ["O", 0.8271, 0.0047, 0.6918], ["O", 0.3269, 0.5308, 0.6968], ["O", 0.3085, 0.749, 0.7511], ["Ga", 0.3298, 0.4077, 0.776], ["O", 0.9304, 0.2033, 0.7761], ["O", 0.6586, 0.8137, 0.6496], ["O", 0.7559, 0.4959, 0.7043], ["Ga", 0.4592, 0.9316, 0.7321], ["O", 0.1247, 0.6486, 0.6965], ["O", 0.1639, 0.1608, 0.6937], ["O", 0.4997, 0.2809, 0.9075], ["O", 0.7649, 0.7645, 0.8629], ["O", 0.7153, 0.187, 0.9102], ["Ga", 0.6808, 0.332, 0.9237], ["O", 0.9812, 0.9989, 0.6485], ["O", 0.8399, 0.6718, 0.6482], ["In", 0.1195, 0.98, 0.719], ["Ga", 0.9069, 0.3487, 0.8874], ["O", 0.9817, 0.8266, 0.917], ["O", 0.6626, 0.7133, 0.7041], ["O", 0.0935, 0.818, 0.7528], ["O", 0.1885, 0.469, 0.7829], ["Ga", 0.0043, 0.1662, 0.9364], ["O", 0.0368, 0.3327, 0.9117], ["O", 0.6818, 0.1771, 0.7101], ["Ga", 0.7833, 0.3601, 0.726], ["O", 0.5171, 0.5046, 0.6505], ["O", 0.2882, 0.969, 0.9135], ["O", 0.5082, 0.0109, 0.6497], ["Ga", 0.3175, 0.6693, 0.7882], ["O", 0.2335, 0.7517, 0.8123], ["O", 0.6382, 0.6784, 0.915], ["In", 0.9967, 0.3342, 0.8166], ["O", 0.4866, 0.505, 0.9633], ["Ga", 0.831, 0.832, 0.6705], ["Ga", 0.6507, 0.1221, 0.8447], ["Ga", 0.7667, 0.0173, 0.7825], ["O", 0.1561, 0.3282, 0.9632], ["O", 0.3242, 0.503, 0.9178], ["Ga", 0.0517, 0.3349, 0.7457], ["O", 0.501, 0.8555, 0.9186], ["O", 0.6802, 0.9685, 0.8606], ["O", 0.3152, 0.1529, 0.9637], ["Ga", 0.0659, 0.6307, 0.8345], ["In", 0.3553, 0.3248, 0.9341], ["O", 0.146, 0.3363, 0.6501], ["Ga", 0.3262, 0.8438, 0.9379], ["In", 0.247, 0.9243, 0.7883], ["O", 0.4365, 0.6799, 0.8677], ["O", 0.9971, 0.0009, 0.8519], ["In", 0.2589, 0.4633, 0.8707], ["O", 0.526, 0.8779, 0.6971], ["O", 0.8299, 0.1621, 0.6499], ["Ga", 0.4867, 0.6973, 0.6786], ["Ga", 0.5925, 0.1882, 0.7861], ["O", 0.8366, 0.1488, 0.9623], ["O", 0.662, 0.3381, 0.963], ["Ga", 0.1147, 0.6646, 0.7368], ["Ga", 0.6019, 0.4183, 0.6739], ["Ga", 0.4844, 0.3472, 0.8327], ["O", 0.995, 0.9959, 0.9632], ["O", 0.1406, 0.2928, 0.8397], ["Ga", 0.1703, 0.1419, 0.8299], ["O", 0.7835, 0.6448, 0.7611], ["O", 0.1747, 0.8407, 0.6485], ["Ga", 0.9351, 0.8424, 0.7764], ["O", 0.3226, 0.9775, 0.7079], ["O", 0.0867, 0.4986, 0.8587], ["Ga", 0.1531, 0.5006, 0.6765], ["O", 0.333, 0.6636, 0.65], ["O", 0.1167, 0.0086, 0.7974], ["O", 0.6614, 0.8287, 0.9629], ["O", 0.841, 0.2531, 0.8522], ["Ga", 0.2993, 0.3473, 0.7063], ["O", 0.6445, 0.5242, 0.814], ["O", 0.0315, 0.3254, 0.7018], ["O", 0.0106, 0.5197, 0.6494], ["Ga", 0.0088, 0.6854, 0.6707], ["Ga", 0.3873, 0.1081, 0.8854], ["Ga", 0.7946, 0.5232, 0.7919], ["Ga", 0.4963, 0.8643, 0.877], ["Ga", 0.6178, 0.6616, 0.7924], ["O", 0.4653, 0.6728, 0.8067], ["Ga", 0.0097, 0.6751, 0.9056], ["O", 0.9327, 0.4877, 0.8088], ["O", 0.5035, 0.9955, 0.9626], ["O", 0.1756, 0.6697, 0.9168], ["Ga", 0.6773, 0.0607, 0.6789], ["Ga", 0.3414, 0.9995, 0.6677], ["O", 0.7772, 0.857, 0.7951], ["Ga", 0.0057, 0.1695, 0.6751], ["O", 0.9434, 0.7298, 0.8088], ["O", 0.6396, 0.9351, 0.7503], ["O", 0.9289, 0.95, 0.7437], ["O", 0.6648, 0.0795, 0.8043], ["Ga", 0.8142, 0.8037, 0.9374], ["O", 0.8222, 0.6732, 0.9634], ["O", 0.9695, 0.8104, 0.6932], ["O", 0.3462, 0.1565, 0.6496], ["Ga", 0.9346, 0.8069, 0.8447], ["O", 0.1799, 0.848, 0.9636], ["O", 0.3362, 0.6721, 0.9631], ["Ga", 0.7498, 0.8928, 0.7256]]}, "definitions": "The barrier for holes is the channel's valence edge less the insulator's, and that for electrons is the insulator's conduction edge less the channel's. By our own rule, the glass's valence edge passes over one filled level for every 20 anions, which in oxides usually puts it 0.2 to 0.7 eV under the highest, and with nitrogen can put it further. Its conduction edge passes over up to as many empty levels that are spread over fewer than ten atoms.", "run_times": ["r²SCAN and HSE06 on the channel's crystal (8 atoms): 8 s on 16 vCPUs (Intel Xeon).", "melt, quench and vibrations of the glass with PET-MAD, 6 runs (125 atoms): 2,489 to 2,679 s each on 4 vCPUs (AMD EPYC).", "r²SCAN relaxation of the glass in the DFT code, 6 runs (125 atoms): 216 to 1,384 s each on 16 vCPUs (AMD EPYC, Intel Xeon).", "levels of the glass in the DFT code, once with HSE06 and twice with dielectric-dependent PBE0, 6 runs (125 atoms): 397 to 1,315 s each on 16 vCPUs (AMD EPYC, Intel Xeon).", "melt and quench of the insulator on the channel with PET-MAD, 10 runs (295 atoms): 1,410 to 2,205 s each on 16 vCPUs (AMD EPYC).", "r²SCAN relaxation of the stack in the DFT code, 10 runs (391 atoms): 212 to 518 s each on 16 vCPUs (Intel Xeon)."]}